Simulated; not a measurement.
{"formula": "Y2MnF8", "space_group": "C2/m", "property": "Bader charges", "method": {"name": "r²SCAN+U (U = 1.7 eV on Mn), with Bader's analysis of the density", "program": "our DFT code", "known_error": "In our tests on over 100 crystals, our DFT code's and VASP's mean charges of an element differed by 0.01 e in the median, and by about 0.3 e at most, in perchlorates, where our DFT code's match a calculation with all the electrons."}, "notes": ["A Bader charge is not an oxidation state: in a salt it's usually smaller, and in an alloy it also counts how the atoms share the space.", "Our own script averages the atoms' charges, and gives any maximum of the density on a bond between two like atoms of a non-metal or metalloid to those atoms.", "The remaining notes are on the crystal's structure and ground state.", "In our tests on five chlorides and bromides, the gap in r²SCAN with a U was up to 1.5 eV too narrow. We have tested no fluoride, whose gap may be several eV too narrow.", "r²SCAN+U can choose the wrong magnetic order, or give one to a crystal that really has none."], "values": {"mean_charges_e": {"Y": 2.42, "Mn": 1.69, "F": -0.82}, "mean_basin_volumes_Å3": {"Y": 11.4, "Mn": 10.6, "F": 12.0}}, "structure": {"cell": {"a": 14.352, "b": 3.612, "c": 5.321, "beta": 109.79}, "sites": [["Y", "4i", 0.3262, 0, 0.317], ["Mn", "2a", 0, 0, 0], ["F", "4i", 0.0936, 0, 0.4305], ["F", "4i", 0.1773, 0, 0.9619], ["F", "4i", 0.2813, 0, 0.676], ["F", "4i", 0.4596, 0, 0.1814]], "relaxed_in": "r²SCAN+U (U = 1.7 eV on Mn)", "starting_structure": "a calculated one from the Alexandria database"}, "ground_state": {"method": "r²SCAN+U", "program": "our DFT code", "energy_above_hull_meV_per_atom": 47, "magnetic_order": "antiferromagnetic"}, "run_times": {"this_property": ["Our DFT code, r²SCAN+U single point with Bader charges (22 atoms, 192 k-points, spin-polarised): 40 s on 16 vCPUs (AMD EPYC)."]}}